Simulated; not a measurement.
{"formula": "K2LiAlH6", "space_group": "R-3m", "property": "lattice thermal conductivity", "of": {"temperature_K": 600}, "method": {"name": "the phonons' Boltzmann equation with three-phonon, four-phonon and isotope scattering, and wave-like tunnelling between branches, on forces from r²SCAN", "program": "The DFT code, phono3py 4.13 and FourPhonon 1.3, with our own scripts for the force constants", "known_error": "In our tests near 300 K, some in PBEsol, crystals that were too anharmonic for this method or had imaginary modes came out at 0.3 to 4 times the measured value."}, "notes": ["The crystal is taken as perfectly ordered, and any mixing of its elements on one kind of site, as in a solid solution, would usually lower the conductivity, and greatly if their masses differ widely.", "An element's sites are numbered in the order in which the structure lists them.", "Wavevectors q are in the reciprocal axes of the conventional cell.", "The remaining notes are on the crystal's structure and ground state.", "The gap in r²SCAN is typically 20 to 30% too narrow, by our tests."], "caution": "Some of these results are doubtful; see the notes after them.", "structure": {"cell": {"a": 5.564, "c": 27.142}, "sites": [["K", "6c", 0, 0, 0.127], ["K", "6c", 0, 0, 0.2863], ["Li", "6c", 0, 0, 0.4075], ["Al", "3a", 0, 0, 0], ["Al", "3b", 0, 0, 0.5], ["H", "18h", 0.1445, 0.8555, 0.4608], ["H", "18h", 0.1512, 0.8488, 0.0372]], "relaxed_in": "r²SCAN", "starting_structure": "a calculated one from the Materials Project"}, "values": {"conductivity_W_per_m_K": null}, "ground_state": {"method": "r²SCAN", "program": "dft", "energy_above_hull_meV_per_atom": 0, "magnetic_order": "none"}, "notes_on_the_results": {"notes": ["The conductivity isn't settled, since at 600 K the calculated widths of its phonons are on average 8.8% of their frequencies, and we trust this perturbation theory only up to 8%. Without four-phonon scattering, whose calculated rates are unsure once they are so high, the mean width would be 5.4%. The fitted force constants give no imaginary phonon.", "The solution itself came to 2.43 W/(m K), as a mean over directions. That and the figures below may be far off, and count as no values. In our tests, crystals that were too anharmonic mostly came out at 0.4 to 0.9 times their measured conductivities, but CuI at 4 times. The force constants were fitted to the forces in 70 randomly displaced supercells, with Born charges found by perturbation theory with r²SCAN.", "By direction, the solution came to 2.48 W/(m K) in the plane of a and b, and 2.32 along c.", "The heat capacity is 2.66 MJ/(m³ K). In displacements as large as classical thermal motion's, the cubic forces are 29% of the harmonic ones. The strongest bonds set that figure, which says little of a loosely held atom. Over all the modes, most of which carry little heat, the phonons' widths are on average 8.8% of their frequencies, and would be 5.4% without four-phonon scattering. Four-phonon collisions make 14% of the scattering of those that carry the heat.", "Half of the heat is carried by phonons below 63 cm⁻¹, and nine tenths below 122, in a spectrum that reaches 1543 and whose widest gap runs from 576 to 734. Half is carried by free paths of over 23 nm, in modes that hold 0.47% of the heat capacity. Half is carried by phonons that are faster than 3.5 km/s, and half by those that live longer than 5.4 ps. These medians follow whichever modes still carry the heat, so more scattering can raise them.", "By frequency, 15% of the heat is carried below 40 cm⁻¹, and from there, in steps of 20 cm⁻¹, the shares are 20, 39, 12, 3, 3 and 2%, with 5% above 160. By branch, counted from the lowest at each wavevector, the first 6 carry 26, 30, 28, 3, 2 and 0%, and the other 54 together 11%.", "These are the 8 modes with the largest shares of the heat on this mesh of 441 wavevectors, each with its number of equivalent wavevectors, its frequency, speed and lifetime, and their joint share: branch 3 at q = (1/7, 0, 0), ×6, 60 cm⁻¹, 5.8 km/s, 5.9 ps, 5.3%; branch 3 at q = (1/7, 0, 1/3), ×6, 64 cm⁻¹, 5.6 km/s, 6.6 ps, 4.7%; branch 2 at q = (1/7, 0, 0), ×6, 38 cm⁻¹, 3.6 km/s, 13 ps, 4.5%; branch 3 at q = (0, 1/7, 1/3), ×6, 63 cm⁻¹, 5.7 km/s, 4.7 ps, 3.4%; branch 3 at q = (0, 0, 1/3), ×2, 27 cm⁻¹, 6.6 km/s, 26 ps, 3.3%; branch 1 at q = (0, 1/7, 1/3), ×6, 41 cm⁻¹, 3.6 km/s, 10 ps, 3.2%; branch 2 at q = (0, 1/7, 1/3), ×6, 42 cm⁻¹, 3.9 km/s, 8.5 ps, 3.0%; branch 3 at q = (1/7, 0, 2/3), ×6, 74 cm⁻¹, 5.2 km/s, 5.9 ps, 2.7%. The modes nearest Γ also stand for the longer waves that the mesh misses, so their shares, and those of the lowest frequencies, depend on the mesh.", "It would be 16% higher without four-phonon scattering, the same with one isotope of each element, and the same by relaxation times, which treat every collision as resisting the flow. Tunnelling between modes gives 22% of it, or 0.54 W/(m K), which is left out of the shares of the heat above. Our own correction for the longest sound waves, which phono3py's mesh samples poorly, gives 12% of the conductivity. In grains of 100 nm, whose walls scatter every phonon, it is 2.04 W/(m K), or 84% as much. That includes 0.54 W/(m K) of tunnelling, which was calculated again with the walls' scattering added to the modes' widths. Of the heat in those grains, tunnelling aside, half is carried below 68 cm⁻¹ and nine tenths below 134, and the lowest three branches carry 80%. With tunnelling, the conductivity within such a grain is 2.09 W/(m K) along a, 2.09 along b and 1.93 along c. Tunnelling isn't calculated again for the mean values without four-phonon scattering and with one isotope of each element, but is held at 0.54 W/(m K).", "By the fitted force constants, the lowest optical mode at Γ is 104 cm⁻¹, moving the atoms mostly perpendicular to c, with 79% of its kinetic energy on K (42% on K1 and 37% on K2) and 18% on Al; and the lowest mode of the waves that double the cell, at q = (0, 0, 3/2), is 62 cm⁻¹, moving the atoms mostly perpendicular to c, with 69% of its kinetic energy on K (63% on K2) and 20% on Al (20% on Al1). A mode can be low because its atoms are heavy, so these shares needn't show which atom is held most loosely.", "At 600 K its phonons are strongly damped. Heat then also shifts their frequencies, which is left out, and can change the value by a third or more. Hydrogen's zero-point motion is large, and its effect on the force constants is left out. In our test, r²SCAN gave LiH 1.5 times its measured conductivity, and NaH 3 times a pressed pellet's.", "A separate calculation of its harmonic spectrum, by frozen waves, found no imaginary mode at its own wavevectors."]}, "run_times": {"this_property": ["Drawing of randomly displaced supercells: 3 s on 4 vCPUs (Intel Xeon).", "r²SCAN single point, 74 runs: from 6 s (60 atoms, 2×2×2 k-mesh) to 21 s (100 atoms, 12 k-points) on 16 vCPUs (AMD EPYC), summing to 12 min.", "r²SCAN DFPT permittivity and Born charges with their ground state (20 atoms, 32 k-points, further k-points of its own for the field's response): 10 s on 16 vCPUs (AMD EPYC).", "phono3py and FourPhonon, phonon Boltzmann transport with three-phonon scattering and randomly sampled four-phonon processes, after a fit of force constants to given forces (20 atoms, 441 three-phonon q-points): 5.9 min on 16 vCPUs (AMD EPYC).", "Together these used 4.8 vCPU-hours."]}}